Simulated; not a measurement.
{"formula": "Na4BaSb2", "space_group": "R-3m", "property": "Bader charges", "method": {"name": "r²SCAN+rVV10, with Bader's analysis of the density", "program": "our DFT code", "known_error": "In our tests on over 100 crystals, our DFT code's and VASP's mean charges of an element differed by 0.01 e in the median, and by about 0.3 e at most, in perchlorates, where our DFT code's match a calculation with all the electrons."}, "notes": ["A Bader charge is not an oxidation state: in a salt it's usually smaller, and in an alloy it also counts how the atoms share the space.", "Our own script averages the atoms' charges, and gives any maximum of the density on a bond between two like atoms of a non-metal or metalloid to those atoms.", "The values leave out spin–orbit coupling.", "The remaining notes are on the crystal's structure and ground state.", "The gap in r²SCAN+rVV10 is typically 20 to 30% too narrow, by our tests.", "With spin–orbit coupling a gap in r²SCAN+rVV10 is usually too narrow, so it needn't be nearer the real one than the gap without."], "structure": {"cell": {"a": 5.267, "c": 27.175}, "sites": [["Na", "6c", 0, 0, 0.1376], ["Na", "6c", 0, 0, 0.418], ["Ba", "3a", 0, 0, 0], ["Sb", "6c", 0, 0, 0.2543]], "relaxed_in": "r²SCAN+rVV10", "starting_structure": "a calculated one from the Alexandria database"}, "values": {"mean_charges_e": {"Na": 0.77, "Ba": 1.29, "Sb": -2.18}, "mean_basin_volumes_Å3": {"Na": 11.7, "Ba": 32.0, "Sb": 69.4}}, "ground_state": {"method": "r²SCAN+rVV10", "program": "our DFT code", "energy_above_hull_meV_per_atom": 13, "magnetic_order": "none"}, "run_times": {"this_property": ["Our DFT code, r²SCAN+rVV10 single point with Bader charges (7 atoms, 196 k-points): 24 s on 4 vCPUs (Intel Xeon)."]}}